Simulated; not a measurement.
{"formula": "ScMg2In5", "space_group": "I4/mmm", "property": "relaxed structure and formation energy", "method": {"name": "r²SCAN", "program": "dft", "known_error": "On alloys and other crystals with few anions or none in our tests, it missed measured formation enthalpies by 0.05 eV per atom and volumes by 1.5% on average. Its competing phases and elements may have used any of our builds. Put on one zero, their energies agreed within 0.13 meV per atom in nine of ten, but about one magnetic run in fifty ended in another state."}, "notes": ["A learned potential took the relaxation's first steps, and DFT finished it. No distortion of lower symmetry was looked for, except any that an order of spins or orbitals brings, so the crystal may be unstable against one.", "The hull is built from a list of measured and predicted phases of these elements, in the same method. Most of those were relaxed by a learned potential and then loosely by DFT, which in a few left the potential's cell as it was.", "In our tests the cohesive energies of 22 transition metals missed by 0.4 eV per atom on average, and a compound carries its elements' errors in proportion.", "The states at the Fermi level are averaged over about 0.1 eV.", "A label such as In1 counts that element's sites, in the structure's order.", "The formation energy is relative to hcp Sc (ferromagnetic in r²SCAN, unlike the real metal; the moments lower that metal by about 40 meV per Sc atom), hcp Mg and tetragonal In.", "Our list of phases has no other structure of this formula, so none was compared."], "values": {"formation_energy_eV_per_atom": -0.203, "energy_above_hull_meV_per_atom": 68, "cohesive_energy_eV_per_atom": 2.63, "band_gap_eV": 0.0, "states_at_fermi_level_per_eV_per_atom": 0.44, "unenhanced_sommerfeld_coefficient_mJ_per_K2_per_mol_of_atoms": 1.03, "density_g_per_cm3": 5.95, "volume_Å3_per_atom": 23.29, "magnetic_order": "none", "dimensions_of_bonding": 3, "is_polar": false, "nearest_neighbours_Å": {"In–In": 3.14, "Mg–In": 3.14, "Sc–In": 3.14}, "neighbours": {"Sc": "10 In (8 at 3.14 and 2 at 3.19 Å)", "Mg": "8 In at 3.14 Å and 2 Mg at 3.19 Å", "In1": "8 In at 3.14 Å and 2 Sc at 3.19 Å", "In2": "2 Sc at 3.14 Å, 4 Mg at 3.14 Å and 4 In (2 at 3.14 and 2 at 3.19 Å)"}, "shortest_distances_of_other_pairs_Å": {"Sc–Mg": 3.82}, "lowest_mixture_of_other_formulas": [{"formula": "Sc2MgIn5", "space_group": "Pbam", "share_of_atoms": 0.5, "formation_energy_eV_per_atom": -0.428, "structure_is_by_analogy": true}, {"formula": "Mg3In4", "space_group": "Cmmm", "share_of_atoms": 0.312, "formation_energy_eV_per_atom": -0.123, "structure_is_by_analogy": true}, {"formula": "Mg2In5", "space_group": "P4/mbm", "share_of_atoms": 0.188, "formation_energy_eV_per_atom": -0.096, "structure_is_by_analogy": true}], "energy_above_that_mixture_meV_per_atom": 68}, "structure": {"cell": {"a": 7.64, "c": 6.384}, "sites": [["Sc", "2a", 0, 0, 0], ["Mg", "4c", 0, 0.5, 0], ["In", "2b", 0, 0, 0.5], ["In", "8f", 0.25, 0.25, 0.25]], "relaxed_in": "r²SCAN", "before_relaxation": {"source": "a calculated one from the Alexandria database", "space_group": "I4/mmm", "cell": {"a": 7.694, "c": 6.476}, "sites": [["Sc", "2a", 0, 0, 0], ["Mg", "4c", 0, 0.5, 0], ["In", "2b", 0, 0, 0.5], ["In", "8f", 0.25, 0.25, 0.25]]}}, "notes_on_the_results": {"notes": ["No lower state came from starting with parallel or opposed spins."]}, "run_times": {"relaxation_and_ground_state": ["The learned potential PET-MAD, first guess at the structure, which DFT may not use (8 atoms): 13 s on 4 vCPUs (AMD EPYC).", "r²SCAN single point, 7 runs: from 6 s (8 atoms, 6×6×6 k-mesh, light settings) to 16 s (16 atoms, 96 k-points, spin-polarised, light settings) on 4 vCPUs (AMD EPYC), summing to 82 s.", "r²SCAN single point, 2 runs (16 atoms, spin-polarised, light settings): 6 s (96 k-points) and 9 s (108 k-points) on 16 vCPUs (AMD EPYC).", "r²SCAN relaxation (8 atoms, 6×6×6 k-mesh, 5 steps): 14 s on 4 vCPUs (AMD EPYC).", "r²SCAN relaxation (8 atoms, 8×8×8 k-mesh, 5 steps): 10 s on 16 vCPUs (AMD EPYC).", "r²SCAN single point with band energies (8 atoms, 256 k-points, bands at 117 k-points): 16 s on 4 vCPUs (AMD EPYC).", "Together these used 15 vCPU-minutes."]}}